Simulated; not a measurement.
{"formula": "Sr7H12Cl2", "space_group": "P-6", "property": "Seebeck coefficient against doping and temperature", "of": {"carriers": "holes"}, "method": {"name": "Boltzmann equation at a constant relaxation time, on r²SCAN's bands with spin–orbit coupling", "program": "The DFT code and BoltzTraP2 26.3.1", "known_error": "In our only tests with gaps over 1 eV in r²SCAN, on three oxides and TiCoSb, whose gaps reach 2.2 eV, it fell short of all 14 measured coefficients, typically by a third. Our checks add no k-points between the lines that a note describes, so a value can occasionally be off by several times what they show, above all where many bands cross near an edge, as in a supercell."}, "notes": ["Each mass is that of one parabolic band with as many holes and the same conductivity or Seebeck coefficient.", "While one sign of carrier conducts, the coefficient depends on how the relaxation time changes with energy, and not on its length. The second set of values has scattering in proportion to the density of states, which in doped crystals missed measurements by more, nearly always falling short, and sometimes had the wrong sign.", "Doping only moves the Fermi level in the static crystal's bands, which is crude at 10²¹ per cm³. Phonon drag and polarons are left out, and whether the crystal can be so doped or so heated isn't calculated.", "The remaining notes are on the crystal's structure and ground state.", "The gap in r²SCAN is typically 20 to 30% too narrow, by our tests."], "caution": "Some of these results are doubtful; see the notes after them.", "values": {"net_doping_per_cm3": [1e+18, 1e+19, 1e+20, 1e+21], "seebeck_coefficient_microvolt_per_K": {"300 K": [726, 528, 331, 141], "600 K": [788, 590, 392, 194], "900 K": [820, 622, 423, 225]}, "seebeck_coefficient_with_scattering_by_density_of_states_microvolt_per_K": {"300 K": [689, 491, 300, 144], "600 K": [783, 584, 387, 194], "900 K": [814, 616, 417, 218]}, "seebeck_coefficient_by_axis_microvolt_per_K": {"a": {"300 K": [656, 458, 260, 83], "600 K": [758, 560, 363, 184], "900 K": [818, 620, 422, 233]}, "c": {"300 K": [736, 538, 341, 146], "600 K": [791, 593, 394, 195], "900 K": [820, 622, 423, 224]}}, "conductivity_over_relaxation_time_1e18_per_ohm_m_s": {"300 K": [0.0063, 0.063, 0.63, 5.8], "600 K": [0.0057, 0.057, 0.57, 5.6], "900 K": [0.0054, 0.054, 0.54, 5.3]}, "conductivity_over_relaxation_time_by_axis_1e18_per_ohm_m_s": {"a": {"300 K": [0.0013, 0.013, 0.12, 0.68], "600 K": [0.00075, 0.0075, 0.073, 0.63], "900 K": [0.00066, 0.0066, 0.065, 0.62]}, "c": {"300 K": [0.016, 0.16, 1.6, 16], "600 K": [0.016, 0.16, 1.6, 15], "900 K": [0.015, 0.15, 1.5, 15]}}, "fermi_level_below_the_valence_band_top_eV": {"300 K": [-0.15, -0.09, -0.03, 0.04], "600 K": [-0.36, -0.24, -0.12, 0.02], "900 K": [-0.58, -0.4, -0.22, -0.02]}, "conductivity_mass_in_electron_masses": {"300 K": [4.5, 4.5, 4.5, 4.9], "600 K": [4.9, 4.9, 4.9, 5.1], "900 K": [5.2, 5.2, 5.2, 5.3]}, "seebeck_mass_in_electron_masses": {"300 K": [6.0, 6.0, 6.0, 5.6], "600 K": [4.9, 4.9, 4.9, 4.6], "900 K": [4.2, 4.2, 4.2, 3.9]}, "highest_power_factor_over_relaxation_time_1e10_W_per_m_K2_s": {"300 K": 12, "600 K": 21, "900 K": 27}, "doping_at_that_power_factor_per_cm3": {"300 K": 7e+20, "600 K": 1e+21, "900 K": 1e+21}, "seebeck_coefficient_at_that_power_factor_microvolt_per_K": {"300 K": 169, "600 K": 194, "900 K": 225}, "gap_of_these_bands_eV": 4.4}, "structure": {"cell": {"a": 9.962, "c": 3.933}, "sites": [["Sr", "1a", 0, 0, 0], ["Sr", "3j", 0.4123, 0.1077, 0], ["Sr", "3k", 0.1172, 0.7174, 0.5], ["H", "3j", 0.1188, 0.2766, 0], ["H", "3j", 0.4248, 0.3652, 0], ["H", "3k", 0.0489, 0.4396, 0.5], ["H", "3k", 0.2161, 0.113, 0.5], ["Cl", "1c", "1/3", "2/3", 0], ["Cl", "1f", "2/3", "1/3", 0.5]], "relaxed_in": "r²SCAN", "starting_structure": "a calculated one from the Materials Project"}, "ground_state": {"method": "r²SCAN", "program": "dft", "energy_above_hull_meV_per_atom": 0, "magnetic_order": "none"}, "notes_on_the_results": {"notes": ["The bands have a gap of 4.40 eV, against a gap of 4.42 eV without spin–orbit coupling.", "Within 0.3 eV of their top, the valence bands have maxima at Γ (one valley), at Γ (one valley, 0.02 eV lower) and at K (one valley, 0.11 eV lower). Valleys with a barrier of under 15 meV between them count as one. Where two bands cross, the interpolation can make the crossing look like a valley.", "The sums count the calculated bands' states within 1.2 eV of the band edges, with BoltzTraP2's limit on the Fermi function's argument (fd._FD_XMAX) set to 60. For the second set, our script finds the mean squared velocity at each energy in bins of 0.005 meV, on up to eight randomly shifted k-meshes.", "BoltzTraP2 interpolated the bands from 312 k-points that symmetry leaves distinct, and misses further points near the edges by about 1 meV. The crystal's lattice planes lie up to 8.6 Å apart, so each k-point near a band edge was put on a line of 16 across the zone, at right angles to those planes. As a check, the sums were repeated with lines of half as many, with other random shifts. That changes the given tables of Seebeck coefficients and conductivities by 1% or less, with a coefficient's size taken as at least 86 μV/K and at most 500.", "The values without an axis are for grains of all orientations side by side. It can conduct under 5% as well in the plane of a and b as it does at best, so the coefficient there is of little use.", "The highest power factor is sought among the dopings of 10¹⁷ to 10²¹ per cm³ that give the coefficient the carriers' own sign, and leave the Fermi level within 0.5 eV of the gap. At 600 and 900 K it is still rising at one of those limits."]}, "run_times": {"this_property": ["r²SCAN+SOC single point with band energies, 2 runs (21 atoms, 54 k-points): 23 s (bands at 24 k-points) and 48 s (bands at 110 k-points) on 16 vCPUs (AMD EPYC).", "r²SCAN+SOC single point with band energies (21 atoms, 54 k-points, bands at 216 k-points): 7.0 min on 16 vCPUs (Intel Xeon).", "BoltzTraP2, band interpolation and Boltzmann transport, 2 runs (21 atoms, 40 bands): 33 s (124 irreducible k-points) and 39 s (312 irreducible k-points) on 4 vCPUs (AMD EPYC).", "BoltzTraP2, band interpolation and search for valleys (21 atoms, 40 bands, 102 irreducible k-points): 2 s on 4 vCPUs (AMD EPYC).", "Together these used 2.3 vCPU-hours."]}}